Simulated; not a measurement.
{"step": "CH3NH* → CH3N* + H*", "face": "NiAl(100)", "about": "Part of a network of reactions for the thermal atomic layer deposition of NiAl on itself. The slab was cut from the crystal at rev-vdW-DF2's lattice (a = 2.881 Å), and is 8.6 Å thick, with its lowest 57% of atoms held and Al outermost. In rev-vdW-DF2 its surface energy is 26% above that of the lowest face that was tried, (110), at chemical potentials midway between those of the film's equilibria with its two neighbouring solids. In rev-vdW-DF2's tests of this slab with Cl, CO and an adatom, a finer k-mesh than the energies' moved an energy of adsorption by up to 0.02 eV (1.4%), a wider cell (where the site was the same) by 0.007 eV (0.4%), and more held layers by 0.03 eV (1.9%), where the percentages are of those energies' mean size.", "method": "Plane-wave PAW DFT in our DFT code. rev-vdW-DF2 made the structures and vibrations, from starts that learned potentials proposed, and r²SCAN+rVV10, optB88-vdW and RPBE are single points on those structures. optB88-vdW is close kin to rev-vdW-DF2, so their agreement shows little, and RPBE has no dispersion, so it binds large fragments too weakly. A star marks what is adsorbed. Each fragment is alone in its cell on a clean face, where a film that grows is crowded and rough. Energies are electronic, with no zero-point energy unless they say so. The slab is Al48Ni36, with its lowest 48 atoms held, in a cell of 1.00 nm² by 25 Å, with a dipole correction. Its k-mesh is 2×2 shifted for structures and 3×3 shifted for energies, which are extrapolated from a Gaussian smearing of 0.2 eV. Each energy had a search for lower electronic states. rev-vdW-DF2's also tested for a magnet, and the other methods have spin only where it found one. Wavenumbers are with the slab held still, so by the reduced mass the stretch of a bond to one of its atoms is too low, by up to about half where that atom is much the lighter. Reactants and products are each at their lowest found, and apart, from runs that aren't among those timed here. Atoms count as bonded within 1.22 times the sum of their covalent radii plus 0.1 Å, and hollows of different stacking aren't told apart.", "search": "The learned potential PET-MAD began 18 scans and 40 guesses with the bonds half made, and refined the lowest, which it also tried at 24 other places. Another learned potential climbed from 32 copies of the lowest tops. DFT tried 1 of the lowest paths, and a lower one may exist. Moves between sites and conformers are taken to be faster than the step. One calculator jumped between all these structures, which is the likely cause of any warning on its trajectory's energy.", "known_errors": ["Against 15 barriers of small molecules on Ru, Rh, Ir and NiAl, derived from measurements (three are those of functionals that match molecular beams, one of them RPBE), the mean absolute error was 0.41 eV (46% of the mean size) in rev-vdW-DF2, 0.50 (55%) in r²SCAN+rVV10, 0.35 (39%) in optB88-vdW and 0.16 (18%) in RPBE. On average rev-vdW-DF2 put the 7 from the gas 0.56 eV (77%) too low, the 5 splittings on the surface 0.29 eV (31%) too low and the 3 recombinations 0.28 eV (22%) too high. In rev-vdW-DF2, 29 differences between them of over 0.2 eV (0.87 on average) were 58% off, and 86% had the right sign. So rev-vdW-DF2 missed our pass mark (0.2 eV and 25%, with differences under 50% off and 85% right in sign). RPBE met it. Trends between faces are barely tested. No measured case had a halogen, a precursor or a large ligand, or was on Mo or a silicide.", "A random 162 steps were searched again on PET-MAD alone, about three times as hard and from another seed. In rev-vdW-DF2 its top was over 0.1 eV lower (about 14% of a typical barrier) in 24, and that much higher in 11. Only 10 of the lower ones were converged saddles that lead to the products, and those were at most 0.5 eV lower.", "As a test of the program alone, VASP made r²SCAN+rVV10 single points on the same structures for 1099 steps of smaller fragments without spin. Its barriers differed from our DFT code's by a mean 0.004 eV (0.6% of their mean size), and by at most 0.03."], "outcome": "The top is a saddle that was converged on DFT's forces, with a negative curvature along its mode. DFT relaxations from its two sides gave the structures before and after it. Those could stop at 0.05 eV/Å, so either may be a shelf and no true minimum.", "top_above_the_reactants_eV": {"rev-vdW-DF2": 1.17, "r²SCAN+rVV10": 1.3, "optB88-vdW": 1.15, "RPBE": 1.23, "range": "0.15 eV, 12% of their mean size (0.15 eV without RPBE)"}, "reaction_energy_eV": {"rev-vdW-DF2": 0.26, "r²SCAN+rVV10": 0.39, "optB88-vdW": 0.12, "RPBE": 0.34, "range": "0.27 eV, 97% of their mean size (0.27 eV without RPBE)", "signs": "agree"}, "rates": {"about": "By transition-state theory, at kT/h over the highest in free energy of the top and the two sides, with no tunnelling, diffusion or count of equivalent paths. Where two fragments meet, a constant is per site, and is to be multiplied by both coverages. The adsorbate's atoms vibrate harmonically on a rigid slab, with imaginary modes and those under 50 cm⁻¹ raised to that, which understates the entropy of what is loosely bound.", "°C": [200, 300, 400], "forward": {"rev-vdW-DF2_zero_point_change_to_the_top_eV": -0.23, "rev-vdW-DF2_prefactor_over_the_top_at_300_°C_per_s": "1.6e+13", "log10_rate_constant_per_s": {"rev-vdW-DF2": [3.1, 4.9, 6.2], "r²SCAN+rVV10": [1.7, 3.8, 5.3], "optB88-vdW": [3.3, 5.1, 6.4], "RPBE": [2.5, 4.5, 5.8], "range": [1.6, 1.3, 1.1], "range_without_RPBE": [1.6, 1.3, 1.1]}}, "backward": {"rev-vdW-DF2_zero_point_change_to_the_top_eV": -0.07, "rev-vdW-DF2_prefactor_over_the_top_at_300_°C_per_s": "1.1e+13", "log10_rate_constant_per_s": {"rev-vdW-DF2": [4.0, 5.6, 6.8], "r²SCAN+rVV10": [4.0, 5.6, 6.7], "optB88-vdW": [2.7, 4.5, 5.8], "RPBE": [4.2, 5.8, 6.9], "range": [1.5, 1.3, 1.1], "range_without_RPBE": [1.3, 1.1, 1.0]}}}, "in_rev-vdW-DF2": {"apart": {"CH3NH*": "N to 2 Al", "CH3N*": "N to 3 Al", "H*": "H to 1 Al"}, "along_the_path": {"before": {"eV_against_the_top_on_the_structures_mesh": -1.16, "parting_N5–H6_Å": 1.03, "bonded": "N to 2 Al"}, "top": {"eV_against_the_top_on_the_structures_mesh": 0.0, "parting_N5–H6_Å": 1.61, "bonded": "N to 2 Al; H to 2 Al"}, "after": {"eV_against_the_top_on_the_structures_mesh": -0.7, "parting_N5–H6_Å": 2.85, "bonded": "N to 2 Al; H to 2 Al"}}, "at_the_top": {"bonds_to_the_slab_Å": {"N5–Al(s)": [1.9, 1.91], "H6–Al(s)": [2.02, 2.02]}, "own_bonds_Å": {"C1–H2": 1.11, "C1–H3": 1.1, "C1–H4": 1.1, "C1–N5": 1.46}, "bader_charge_e": -1.85, "bader_charges_e": {"C1": 0.34, "H2": -0.01, "H3": -0.01, "H4": -0.01, "N5": -1.66, "H6": -0.5}, "work_function_eV": {"clean": 4.22, "with_it": 4.05}, "largest_move_of_a_slab_atom_Å": 0.24, "wavenumbers_cm-1": "1280i 103 132 147 278 389 437 624 975 1051 1088 1109 1389 1436 1438 2881 2931 2954", "structure_Å": "C1 0.00 0.00 2.79; H2 0.90 -0.63 2.95; H3 -0.85 -0.50 3.30; H4 0.18 0.97 3.29; N5 -0.28 0.19 1.37; H6 -1.62 1.08 1.21; Al(s) -0.74 -1.11 0.06; Al(s) 0.74 1.11 0.06; Al(s) -1.71 2.71 0.02; Al(s) -3.16 0.54 0.02"}}, "run_times": ["a search for a fragment's poses with the learned potential PET-MAD (90 atoms): 161 s on 16 vCPUs (Intel Xeon).", "a search for a step's saddles with the learned potential PET-MAD (90 atoms): 847 s on 16 vCPUs (Intel Xeon).", "rev-vdW-DF2 search for a saddle and its ends in our DFT code, with the learned potential PET-MAD choosing the steps (90 atoms): 317 s on 16 vCPUs (AMD EPYC).", "rev-vdW-DF2 relaxation of a slab in our DFT code (84 atoms): 53 s on 16 vCPUs (Intel Xeon).", "rev-vdW-DF2 single point on a slab in our DFT code, with a search for lower electronic states, 3 runs (84 to 90 atoms): 25 to 516 s each on 16 vCPUs (AMD EPYC, Intel Xeon).", "r²SCAN+rVV10 single point on a slab in our DFT code, with a search for lower electronic states, 2 runs (84 to 90 atoms): 110 to 214 s each on 16 vCPUs (AMD EPYC, Intel Xeon).", "optB88-vdW single point on a slab in our DFT code, with a search for lower electronic states, 2 runs (84 to 90 atoms): 37 to 68 s each on 16 vCPUs (AMD EPYC).", "RPBE single point on a slab in our DFT code, with a search for lower electronic states, 2 runs (84 to 90 atoms): 36 to 58 s each on 16 vCPUs (AMD EPYC, Intel Xeon).", "searches for saddles and their ends with a learned potential, and not DFT (90 atoms): 17 s on one shared H100.", "rev-vdW-DF2 force constants of an adsorbate by finite differences in our DFT code (90 atoms): 1,587 s on 16 vCPUs (Intel Xeon)."]}